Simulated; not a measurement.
{"formula": "CaBi2O5", "space_group": "Cmcm", "property": "optical response and colour of a metal", "method": {"name": "r²SCAN", "program": "dft", "known_error": "In our tests on 21 metals, its reflectance near 633 nm missed the measured one by 4 percentage points in the median, but by 19 to 28 in copper, TiN and AuAl₂, and in an earlier test by 38 in VN."}, "notes": ["The spectrum is that of independent particles, without local fields or spin–orbit coupling. The free electrons' damping isn't calculated, but taken as 0.1 eV. The transitions between bands are smeared by 0.1 eV, and their lifetimes, which would smooth peaks and dips, are left out.", "A reflectance is a flat surface's at normal incidence, and the colour is that of its mirror reflection in daylight. They and ε are means over polarisations. The film is free-standing and has that mean ε, and the sunlight is AM1.5G. The sphere is far smaller than the wavelength, and a value for a range is a mean over photon energy. The dip is the lowest clear local minimum from 390 to 750 nm, and its place is only rough.", "The lowest plasmon is taken as the first energy at which ε₁ rises through zero with an ε₂ under 2, or under 5 if that zero is sharp. The strongest peak of energy loss can lie far higher."], "caution": "The crystal's structure or ground state is in some doubt; see the notes after the results.", "values": {"unscreened_plasma_energy_of_free_electrons_eV": 2.96, "least_unscreened_plasma_energy_over_polarisations_eV": 0.69, "polarisation_of_plasmon_and_onset": "along a", "lowest_plasmon_eV": 1.99, "interband_onset_eV": 0.3, "width_of_clear_window_above_plasmon_eV": 0.31, "reflectance_percent": {"450 nm": 14, "550 nm": 11, "633 nm": 22, "650 nm": 28}, "permittivity_at_633_nm": {"ε1": 2.3, "ε2": 0.35}, "dip_in_reflectance": {"wavelength_nm": 600, "reflectance_percent": 8}, "interband_ε2": {"0.5 eV": 5.3, "0.75 eV": 4.6, "1 eV": 2.0, "1.25 eV": 1.3, "1.5 eV": 0.73, "2 eV": 0.21, "3 eV": 1.8, "5 eV": 2.8}, "colour_CIELAB": {"L*": 41, "a*": 5, "b*": -4, "C*": 7}, "sunlight_absorbed_by_an_opaque_piece_percent": 69, "daylight_through_a_10_nm_film_percent": 89, "width_of_hyperbolic_range_eV": 0.99, "absorption_of_a_small_sphere_in_water_um2_per_um3": {"400 to 700 nm": 7.9, "700 to 1350 nm": 23}, "mean_interband_ε2_from_800_to_2500_nm": 2.6}, "structure": {"cell": {"a": 4.268, "b": 11.043, "c": 11.552}, "sites": [["Ca", "4c", 0, 0.194, 0.25], ["Bi", "8f", 0, 0.1346, 0.5679], ["O", "4c", 0, 0.7906, 0.25], ["O", "8f", 0, 0.0527, 0.1064], ["O", "8f", 0, 0.316, 0.0679]], "relaxed_in": "r²SCAN", "starting_structure": "a calculated one from the Alexandria database"}, "ground_state": {"method": "r²SCAN", "program": "dft", "energy_above_hull_meV_per_atom": 84, "magnetic_order": "none"}, "notes_on_the_results": {"notes": ["The free electrons' plasma energy is 2.96 eV (4.6 along a, 0.7 along b and 2.2 along c). The plasmon is given for light polarised along a, where the crystal conducts best. With the transitions between bands, the lowest plasmon lies at 1.99 eV, where that polarisation's ε₁ rises through zero and ε₂, with the free electrons' part, is 0.29. By axis, the lowest plasmons are: 1.99 eV along a, none under 8 eV (a zero at 0.10 eV is too damped) along b and none under 8 eV (a zero at 1.42 eV is too damped) along c.", "Up to 8 eV, the mean ε₂ of the transitions between bands has local peaks of 2.0 at 2.7 eV and 4.8 at 7.2 eV. For light polarised along a, the ε₂ of the transitions between bands first reaches 1 at 0.30 eV. It stays under 1 from the plasmon up to 2.30 eV, which is a clear window of 0.31 eV.", "At 633 nm, by axis, ε is −0.27 + 0.29i along a, 4.6 + 0.02i along b and 2.4 + 0.73i along c. Depending on the polarisation, it reflects 47% along a, 13% along b and 6% along c, a contrast of 42 points by the unrounded values.", "Between 0.5 and 5 eV, a small sphere of it in water absorbs with its most prominent peak at 1.60 eV, where its cross-section for each volume is 114 μm² per μm³ and ε is −3.6 + 0.52i for the polarisation that absorbs most. The sphere's plasmon needs ε₁ near −3.5 and a small ε₂.", "From 0.96 eV to 1.95 eV the crystal is hyperbolic: ε₁ is negative for one polarisation and positive for another, and in both larger in size than ε₂. The loss matters least at 1.30 eV, where ε is −8.1 + 1.0i along a, 3.1 + 0.32i along b and −0.29 + 3.5i along c. Its lower end is set by the positive ε₁, and just beyond it ε is 1.5 + 1.5i along b. Its upper end is set by the negative ε₁, and just beyond it ε is −0.26 + 0.29i along a.", "The remaining notes are on the crystal's structure and ground state.", "Another structure of this formula, one from the Materials Project in space group Pbca, lies 76 meV per atom below the crystal.", "By the formula's charges, its Bi has a partly filled s shell, so in the real crystal those ions may split into two valences and open a gap. In our tests BaBiO₃, SrBiO₃ and BiO₂ were metals with one Bi site, but had gaps in lower forms with two."]}, "run_times": {"this_property": ["r²SCAN single point with independent-particle optics (16 atoms, 240 k-points, 91 empty bands): 12 min on 16 vCPUs (AMD EPYC)."]}}